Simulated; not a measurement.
{"formula": "BaMn2Fe4O11", "space_group": "Cc", "property": "relaxed structure and formation energy", "method": {"name": "r²SCAN+U (U = 1.7 eV on Mn and 2.5 eV on Fe)", "program": "dft", "known_error": "On oxides and halides with a U in our tests, it missed measured formation enthalpies by 0.03 eV per atom and volumes by 1% on average. Its competing phases and elements may have used any of our builds. Put on one zero, their energies agreed within 0.13 meV per atom in nine of ten, but about one magnetic run in fifty ended in another state."}, "notes": ["A learned potential took the relaxation's first steps, and DFT finished it. No distortion of lower symmetry was looked for, except any that an order of spins or orbitals brings, so the crystal may be unstable against one.", "The hull is built from a list of measured and predicted phases of these elements, in the same method. Most of those were relaxed by a learned potential and then loosely by DFT, which in a few left the potential's cell as it was.", "The energies of the metals with a U, and of O₂, F₂ and Cl₂, each have a shift that is fitted to measured formation enthalpies.", "A label such as Mn1 counts that element's sites, in the structure's order.", "The formation energy is relative to bcc Ba, Mn's fitted energy, Fe's fitted energy and O₂'s fitted energy.", "In our tests on oxides, the gap in r²SCAN with a U missed measured ones by 0.5 eV on average, and was about as often too wide as too narrow.", "r²SCAN+U can choose the wrong magnetic order, or give one to a crystal that really has none."], "values": {"formation_energy_eV_per_atom": -1.975, "energy_above_hull_meV_per_atom": 0, "band_gap_eV": 1.44, "gap_is_direct": false, "least_direct_gap_eV": 1.55, "density_g_per_cm3": 5.47, "volume_Å3_per_atom": 10.9, "magnetic_order": "ferrimagnetic", "kind_of_order_is_decided_in_this_method": true, "net_moment_μB_per_formula_unit": 6.0, "dimensions_of_bonding": 3, "is_polar": true, "nearest_neighbours_Å": {"Fe–O": 1.84, "Mn–O": 1.89, "Ba–O": 2.79}, "neighbours": {"Ba": "12 O at 2.79 to 2.91 Å [BaO₁₂ anticuboctahedron]", "Mn1 and Mn2": "6 O at 1.89 to 1.96 Å [MnO₆ octahedron, angles 82 to 98°]", "Fe1 and Fe2": "6 O at 1.95 to 2.08 Å [FeO₆ octahedron, angles 79 to 101°]", "Fe3": "6 O (2 at 1.96, 2 at 2.06 and 2 at 2.09 Å) [FeO₆ octahedron, angles 78 to 101°]", "Fe4": "5 O (3 at 1.84, 1 at 2.05 and 1 at 2.63 Å)", "O1": "3 Fe (1 at 1.84, 1 at 2.08 and 1 at 2.09 Å) and 2 Ba at 2.90 and 2.91 Å", "O2, O5, O8 and O10": "1 Mn at 1.89 Å, 2 Fe at 1.95 to 1.99 Å and 1 Ba at 2.79 to 2.84 Å", "O3": "2 Mn at 1.90 and 1.91 Å and 2 Fe at 2.01 and 2.63 Å", "O4 and O9": "3 Fe at 1.84 to 2.09 Å and 2 Ba at 2.89 to 2.91 Å", "O6 and O7": "2 Mn at 1.91 to 1.92 Å, 1 Fe at 2.05 to 2.06 Å and 1 Ba at 2.80 to 2.85 Å", "O11": "2 Mn at 1.96 Å and 2 Fe at 2.05 and 2.07 Å"}, "shortest_distances_of_other_pairs_Å": {"Fe–Fe": 2.82, "Mn–Mn": 2.87, "Mn–Fe": 2.87, "Ba–Fe": 3.34, "Ba–Mn": 3.73}, "lowest_mixture_of_other_formulas": [{"formula": "Fe2O3", "space_group": "R-3c", "share_of_atoms": 0.556, "formation_energy_eV_per_atom": -1.703, "structure_is_from": "the Materials Project"}, {"formula": "BaMnO3", "space_group": "P6_3mc", "share_of_atoms": 0.238, "formation_energy_eV_per_atom": -2.539, "structure_is_from": "the Materials Project"}, {"formula": "BaMn8O16", "space_group": "P-1", "share_of_atoms": 0.198, "formation_energy_eV_per_atom": -2.064, "structure_is_by_analogy": true}, {"formula": "O2", "share_of_atoms": 0.008}], "energy_above_that_mixture_meV_per_atom": -15}, "structure": {"cell": {"a": 5.809, "b": 10.02, "c": 13.482, "beta": 89.91}, "sites": [["Ba", "4a", -0.0014, 0.1654, 0.0003], ["Mn", "4a", 0.0003, 0.001, 0.7475], ["Mn", "4a", 0.248, 0.2488, 0.7475], ["Fe", "4a", 0.007, 0.4969, 0.8928], ["Fe", "4a", 0.2522, 0.2511, 0.2463], ["Fe", "4a", 0.4927, 0.0026, 0.6021], ["Fe", "4a", 0.4984, 0.333, 0.978], ["O", "4a", -0.0003, 0.3492, 0.4967], ["O", "4a", 0.011, 0.3241, 0.8255], ["O", "4a", 0.014, 0.1619, 0.6726], ["O", "4a", 0.2264, 0.4228, 1.0013], ["O", "4a", 0.2319, 0.0822, 0.17], ["O", "4a", 0.2343, 0.0881, 0.8237], ["O", "4a", 0.265, 0.4115, 0.6726], ["O", "4a", 0.2688, 0.4182, 0.326], ["O", "4a", 0.2731, 0.0772, 0.4927], ["O", "4a", 0.4888, 0.1747, 0.6706], ["O", "4a", 0.4883, 0.3365, 0.826]], "relaxed_in": "r²SCAN+U (U = 1.7 eV on Mn and 2.5 eV on Fe)", "before_relaxation": {"source": "a calculated one from the Materials Project", "space_group": "Cc", "cell": {"a": 5.9, "b": 10.193, "c": 13.618, "beta": 90.03}, "sites": [["Ba", "4a", 0, 0.167, 0], ["Mn", "4a", 0.0003, 0.0013, 0.7475], ["Mn", "4a", 0.248, 0.2491, 0.7475], ["Fe", "4a", 0.0046, 0.4984, 0.8925], ["Fe", "4a", 0.2517, 0.2506, 0.2476], ["Fe", "4a", 0.4955, 0.0016, 0.6032], ["Fe", "4a", 0.4996, 0.3338, 0.9788], ["O", "4a", 0.0002, 0.3489, 0.4962], ["O", "4a", 0.0099, 0.3248, 0.8262], ["O", "4a", 0.0116, 0.1629, 0.6711], ["O", "4a", 0.2261, 0.4244, 0.9993], ["O", "4a", 0.2333, 0.0826, 0.1699], ["O", "4a", 0.2354, 0.0882, 0.8243], ["O", "4a", 0.2637, 0.4119, 0.6714], ["O", "4a", 0.2673, 0.4176, 0.3259], ["O", "4a", 0.2743, 0.0752, 0.4935], ["O", "4a", 0.4902, 0.1746, 0.6699], ["O", "4a", 0.4898, 0.3369, 0.826]]}}, "notes_on_the_results": {"notes": ["Through its 12 O, Ba shares faces with 6 Fe, edges with 4 Mn and 5 Fe, and corners with 6 Ba. Through its 6 O, each Mn shares edges with 2 Ba, 2 Mn and 2 Fe, and corners with 6 Fe. Through their 6 O, Fe1 and Fe3 each share faces with 3 Ba and 1 Fe, and corners with 4 Mn and 5 Fe (Fe–O–Fe 124 to 149°). Through its 6 O, Fe2 shares edges with 2 Ba and 4 Mn, and corners with 6 Fe (Fe–O–Fe 117 to 125°). Through its 5 O, Fe4 shares edges with 3 Ba, and corners with 4 Mn and 8 Fe (Fe–O–Fe 117 to 149°).", "No other structure of this formula was found to lie lower.", "Occupations of the d shells' natural orbitals, out of 1 for each spin, with U = 2.5 eV on Fe and 1.7 eV on Mn: Mn1, majority 0.99 × 3, 0.49, 0.47 and minority 0.33, 0.32, 0.15, 0.12, 0.10; Mn2, majority 0.99 × 3, 0.49, 0.47 and minority 0.33, 0.32, 0.15, 0.12, 0.10; Fe1, majority 1.00 × 2, 0.99 × 2, 0.98 and minority 0.28, 0.25, 0.10, 0.09 × 2; Fe2, majority 1.00 × 3, 0.99, 0.98 and minority 0.28, 0.26, 0.12, 0.08 × 2. Other sites are left out.", "The band gap is indirect, from Γ to the zone-boundary point k = (0, 1, 0). Both edges of the gap belong to the majority spin. The least direct gap within one spin lies at Γ. Here k is in the reciprocal axes of the conventional cell."]}, "run_times": {"relaxation_and_ground_state": ["The learned potential PET-OMat, first guess at the structure, which DFT may not use (36 atoms): 11 s on 4 vCPUs (Intel Xeon).", "r²SCAN+U single point, 2 runs (36 atoms, 24 k-points): 40 s (light settings) and 42 s (spin-polarised) on 4 vCPUs (Intel Xeon).", "r²SCAN+U single point, 70 runs (spin-polarised): from 9 s (36 atoms, 24 k-points, light settings) to 76 s (72 atoms, 12 k-points, light settings) on 16 vCPUs, summing to 25 min.", "r²SCAN+U single point (36 atoms, 120 k-points, spin-polarised): 6 s on one H100 GPU.", "r²SCAN+U relaxation, 2 runs (36 atoms, 24 k-points, spin-polarised, 6 steps): 34 to 40 s each on 16 vCPUs (AMD EPYC).", "r²SCAN+U relaxation (36 atoms, 24 k-points, spin-polarised, 6 steps): 72 s on 4 vCPUs (AMD EPYC).", "r²SCAN+U single point with band energies (36 atoms, 120 k-points, bands at 80 k-points, spin-polarised): 86 s on 16 vCPUs (AMD EPYC).", "r²SCAN+U single point with band energies (36 atoms, 120 k-points, bands at 20 k-points, spin-polarised): 3.4 min on 4 vCPUs (AMD EPYC 9R45).", "Together these used 7.8 vCPU-hours and 6 s of an H100."]}}